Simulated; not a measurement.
{"formula": "Zn2P2O7", "space_group": "C2/m", "property": "electric field gradients and quadrupole couplings", "method": {"name": "r²SCAN", "program": "dft", "known_error": "In our tests on 74 crystals, 83 quadrupole couplings of various elements lay typically 10% from the measured ones, and within 25% four times in five, though small ones can be far off."}, "notes": ["The gradients are for atoms at rest. Vzz is the tensor's principal value of largest size. A coupling is the size of eQVzz/h, for the isotope's tabulated quadrupole moment Q (Stone, IAEA, INDC(NDS)-0833, 2021). A site's number counts its element's sites in the structure's order.", "The remaining notes are on the crystal's structure and ground state.", "A real form can lie above another if it is made at high pressure or temperature. DFT can also misrank two forms, as r²SCAN puts rutile above anatase, and hcp Co above bcc.", "The gap in r²SCAN is typically 20 to 30% too narrow, by our tests."], "structure": {"cell": {"a": 6.563, "b": 8.263, "c": 4.513, "beta": 104.86}, "sites": [["Zn", "4g", 0, 0.3094, 0], ["P", "4i", 0.2157, 0, 0.4071], ["O", "2c", 0, 0, 0.5], ["O", "4i", 0.382, 0, 0.7136], ["O", "8j", 0.2224, 0.153, 0.222]], "relaxed_in": "r²SCAN", "starting_structure": "a calculated one from the Materials Project"}, "values": {"sites": {"Zn": {"Vzz_1e21_V_per_m2": 7.12, "asymmetry": 0.04, "Vzz_axis": "at 84° to its shortest bond (to O)", "isotope": "67Zn", "quadrupole_coupling_size_MHz": 21.0, "highest_NQR_line_MHz": 6.3}, "P": {"Vzz_1e21_V_per_m2": 6.55, "asymmetry": 0.01}, "O1": {"Vzz_1e21_V_per_m2": 15.7, "asymmetry": 0.07, "isotope": "17O", "quadrupole_coupling_size_MHz": 9.73, "highest_NQR_line_MHz": 2.92}, "O2": {"Vzz_1e21_V_per_m2": 9.67, "asymmetry": 0.68, "isotope": "17O", "quadrupole_coupling_size_MHz": 5.98, "highest_NQR_line_MHz": 1.67}, "O3": {"Vzz_1e21_V_per_m2": 9.5, "asymmetry": 0.67, "isotope": "17O", "quadrupole_coupling_size_MHz": 5.88, "highest_NQR_line_MHz": 1.64}}}, "ground_state": {"method": "r²SCAN", "program": "dft", "energy_above_hull_meV_per_atom": 10, "magnetic_order": "none"}, "notes_on_the_results": {"notes": ["The remaining notes are on the crystal's structure and ground state.", "The crystal lies 10 meV per atom above another structure of this formula, one from the Materials Project in space group Pbcm."]}, "run_times": {"this_property": ["r²SCAN single point with electric field gradients (11 atoms, 324 k-points): 7 s on 4 vCPUs (AMD EPYC)."]}}